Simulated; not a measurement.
{"formula": "Ru2As3P", "space_group": "Pm", "property": "Seebeck coefficient against doping and temperature", "of": {"carriers": "electrons"}, "method": {"name": "Boltzmann equation at a constant relaxation time, on r²SCAN's bands with spin–orbit coupling", "program": "The DFT code and BoltzTraP2 26.3.1", "known_error": "In our tests on 18 doped crystals with gaps under 1 eV in r²SCAN, it missed 76 measured coefficients by 24 μV/K in the median, and nine in ten by under 100."}, "notes": ["BoltzTraP2 interpolated the bands from 629 k-points that symmetry leaves distinct, and misses further points near the edges by about 1 meV.", "The undoped values hang on the gap, and the coefficient above all on the assumption that electrons and holes have the same relaxation time. At 300 K they hold only for a perfect crystal, since a real one's defects can outnumber so few carriers.", "Each mass is that of one parabolic band with as many electrons and the same conductivity or Seebeck coefficient. Those are of the electrons alone, and count the undoped crystal's own among them.", "The values without an axis are for grains of all orientations side by side. In so low a symmetry the axes are the conductivity's principal ones, which are found anew at each doping and temperature.", "While one sign of carrier conducts, the coefficient depends on how the relaxation time changes with energy, and not on its length. The second set of values has scattering in proportion to the density of states, which in doped crystals missed measurements by more, nearly always falling short, and sometimes had the wrong sign.", "Doping only moves the Fermi level in the static crystal's bands, which is crude at 10²¹ per cm³. Phonon drag and polarons are left out, and whether the crystal can be so doped or so heated isn't calculated."], "caution": "Some of these results are doubtful; see the notes after them.", "structure": {"cell": {"a": 5.358, "b": 2.974, "c": 6.131, "beta": 90.84}, "sites": [["Ru", "1a", 0, 0, 0], ["Ru", "1b", 0.482, 0.5, 0.4851], ["As", "1a", 0.1577, 0, 0.6285], ["As", "1a", 0.8163, 0, 0.3608], ["As", "1b", 0.6494, 0.5, 0.8681], ["P", "1b", 0.3142, 0.5, 0.1279]], "relaxed_in": "r²SCAN", "starting_structure": "a calculated one from the Open Quantum Materials Database"}, "values": {"net_doping_per_cm3": [1e+18, 1e+19, 1e+20, 1e+21], "seebeck_coefficient_microvolt_per_K": {"300 K": [-531, -336, -157, -44], "600 K": [-178, -417, -239, -93], "900 K": [12, -154, -289, -139]}, "seebeck_coefficient_with_scattering_by_density_of_states_microvolt_per_K": {"300 K": [-459, -268, -112, -20], "600 K": [14, -345, -185, -40], "900 K": [31, -94, -220, -66]}, "seebeck_coefficient_by_axis_microvolt_per_K": {"best conducting": {"300 K": [-524, -328, -149, -48], "600 K": [-217, -408, -226, -101], "900 K": [18, -184, -272, -150]}, "second": {"300 K": [-536, -341, -162, -36], "600 K": [-240, -427, -247, -77], "900 K": [-68, -220, -302, -119]}, "third": {"300 K": [-550, -354, -173, -53], "600 K": [11, -421, -262, -108], "900 K": [112, 5, -300, -154]}}, "conductivity_over_relaxation_time_1e18_per_ohm_m_s": {"300 K": [0.037, 0.37, 3.6, 33], "600 K": [0.079, 0.36, 3.5, 32], "900 K": [0.71, 0.78, 3.4, 31]}, "conductivity_over_relaxation_time_by_axis_1e18_per_ohm_m_s": {"best conducting": {"300 K": [0.058, 0.57, 5.4, 40], "600 K": [0.1, 0.51, 4.9, 40], "900 K": [0.85, 0.95, 4.4, 40]}, "second": {"300 K": [0.04, 0.4, 4.0, 40], "600 K": [0.084, 0.41, 4.0, 38], "900 K": [0.74, 0.86, 4.1, 36]}, "third": {"300 K": [0.014, 0.14, 1.5, 18], "600 K": [0.05, 0.16, 1.6, 19], "900 K": [0.54, 0.53, 1.8, 19]}}, "undoped_seebeck_coefficient_microvolt_per_K": {"300 K": 329, "600 K": 115, "900 K": 33}, "undoped_seebeck_coefficient_with_scattering_by_density_of_states_microvolt_per_K": {"300 K": 651, "600 K": 228, "900 K": 45}, "undoped_seebeck_coefficient_by_axis_microvolt_per_K": {"best conducting": {"300 K": 412, "600 K": 154, "900 K": 47}, "second": {"300 K": 275, "600 K": 43, "900 K": -48}, "third": {"300 K": 234, "600 K": 144, "900 K": 120}}, "undoped_conductivity_over_relaxation_time_1e18_per_ohm_m_s": {"300 K": 0.00025, "600 K": 0.075, "900 K": 0.71}, "undoped_conductivity_over_relaxation_time_by_axis_1e18_per_ohm_m_s": {"best conducting": {"300 K": 0.00035, "600 K": 0.098, "900 K": 0.85}, "second": {"300 K": 0.00025, "600 K": 0.076, "900 K": 0.74}, "third": {"300 K": 0.00016, "600 K": 0.052, "900 K": 0.54}}, "undoped_carriers_of_each_sign_per_cm3": {"300 K": 2100000000000000.0, "600 K": 8.6e+17, "900 K": 1e+19}, "fermi_level_above_the_conduction_band_bottom_eV": {"300 K": [-0.09, -0.03, 0.05, 0.25], "600 K": [-0.22, -0.12, 0.01, 0.24], "900 K": [-0.23, -0.2, -0.05, 0.21]}, "conductivity_mass_in_electron_masses": {"300 K": [0.76, 0.76, 0.77, 0.86], "600 K": [0.79, 0.79, 0.8, 0.87], "900 K": [0.83, 0.83, 0.84, 0.9]}, "seebeck_mass_in_electron_masses": {"300 K": [1.3, 1.4, 1.4, 1.5], "600 K": [1.4, 1.4, 1.4, 1.7], "900 K": [1.5, 1.5, 1.6, 1.8]}, "highest_power_factor_over_relaxation_time_1e10_W_per_m_K2_s": {"300 K": 9.2, "600 K": 28, "900 K": 61}, "doping_at_that_power_factor_per_cm3": {"300 K": 1e+20, "600 K": 1e+21, "900 K": 1e+21}, "seebeck_coefficient_at_that_power_factor_microvolt_per_K": {"300 K": -131, "600 K": -93, "900 K": -139}, "with_a_coefficient_of_at_least_100_microvolt_per_K": {"highest_power_factor_over_relaxation_time_1e10_W_per_m_K2_s": {"600 K": 27}, "doping_at_that_power_factor_per_cm3": {"600 K": 8e+20}, "seebeck_coefficient_at_that_power_factor_microvolt_per_K": {"600 K": -100}}, "gap_of_these_bands_eV": 0.47}, "ground_state": {"method": "r²SCAN", "program": "dft", "energy_above_hull_meV_per_atom": 12, "magnetic_order": "none"}, "notes_on_the_results": {"notes": ["The undoped crystal's own electrons and holes change the coefficient by 10 μV/K or more up to 10¹⁹ per cm³ at 600 K and up to 10²⁰ at 900 K, and the second set's often at heavier doping and lower temperature too. Those values, of which some even have their sign reversed, hang on the gap, and on giving electrons and holes the same relaxation time. r²SCAN usually makes a gap too narrow. HSE06 gives these bands a gap of 0.84 eV.", "The bands have a gap of 0.47 eV, against a gap of 0.47 eV without spin–orbit coupling.", "Within 0.3 eV of their bottom, the conduction bands have minima at a point near k = (0, 0.24, 0) (2 valleys, in one spin–orbit branch) and at a point near k = (0, 0.24, 0) (2 valleys, in one spin–orbit branch, 0.02 eV higher). Here k is in the reciprocal axes of the conventional cell. Valleys with a barrier of under 15 meV between them count as one. Where the coupling parts the spins, a valley that is named for a point may lie beside it.", "The highest power factor is sought among the dopings of 10¹⁷ to 10²¹ per cm³ that give the coefficient the carriers' own sign, and leave the Fermi level within 0.5 eV of the gap. At 600 and 900 K it is still rising at one of those limits. At 600 K its coefficient is under 100 μV/K in size, so the carriers' own conduction of heat would leave a poor thermoelectric.", "The remaining notes are on the crystal's structure and ground state.", "In r²SCAN, a gap as narrow as this crystal's is often half the real one, or less."]}, "run_times": {"this_property": ["r²SCAN+SOC single point with band energies, 3 runs (6 atoms, 192 k-points): from 13 s (bands at 105 k-points) to 24 s (bands at 259 k-points) on 16 vCPUs (AMD EPYC), summing to 61 s.", "BoltzTraP2, band interpolation and Boltzmann transport (6 atoms, 16 bands, 629 irreducible k-points): 13 s on 4 vCPUs (AMD EPYC).", "BoltzTraP2, band interpolation and search for valleys (6 atoms, 16 bands, 629 irreducible k-points): 8 s on 4 vCPUs (AMD EPYC).", "Together these used 18 vCPU-minutes."]}}